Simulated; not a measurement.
{"formula": "KGaH4", "space_group": "Pnma", "property": "point defect", "of": {"defect": "Ga vacancy"}, "method": {"name": "r²SCAN supercell at one k-point, searched from several starting structures in PBEsol, corrected for its size, and set against HSE06's band edges", "program": "VASP 6.6.1, with our DFT code for the band edges and the permittivity, and pydefect 0.10.1 for the correction"}, "notes": ["Charges from +1 to −3 were calculated, in a supercell of 96 atoms whose images lie 11.5 Å apart. There, at one mean-value k-point, away from Γ, VASP relaxed 32 defect structures with PBEsol, and then, with r²SCAN, the best at each charge that the defect held. A relaxation stops, often at its first step in the second functional, once it is predicted to gain under 4 meV more in the first or 8 meV in the second, and that gain is counted. One that runs out of steps may have up to 50 meV left. The size correction (after Kumagai and Oba) uses a static permittivity of 6.0 to 8.2 by axis.", "Only the nearest neighbours are listed, so longer bonds may be left out.", "The remaining notes are on the crystal's structure and ground state.", "The gap in r²SCAN is typically 20 to 30% too narrow, by our tests."], "caution": "Some of these results are doubtful; see the notes after them.", "structure": {"cell": {"a": 8.944, "b": 5.511, "c": 7.213}, "sites": [["K", "4c", 0.1793, 0.25, 0.1651], ["Ga", "4c", 0.0668, 0.25, 0.6905], ["H", "4c", 0.1998, 0.25, 0.546], ["H", "4c", 0.4078, 0.25, 0.904], ["H", "8d", 0.0835, 0.0175, 0.8198]], "relaxed_in": "r²SCAN", "starting_structure": "a measured one, of the deuterated compound, from the Crystallography Open Database"}, "values": {"stable_charges": null, "transition_levels": null, "formation_energy_with_fermi_level_at_valence_band_top_eV": null, "formation_energy_with_fermi_level_in_mid_gap_eV": null}, "ground_state": {"method": "r²SCAN", "program": "our DFT code", "energy_above_hull_meV_per_atom": 0, "magnetic_order": "none"}, "notes_on_the_results": {"notes": ["The band edges are HSE06's, by our DFT code, 6.2 eV apart. Aligned by the mean electrostatic potential, HSE06's valence-band top lies 0.43 eV below r²SCAN's, and its conduction-band bottom 0.26 eV above r²SCAN's, whose gap is 5.54 eV with the supercell's settings. Unless it is said below, a deep level stays put while those edges move, so its depth changes by that edge's shift.", "The defect's levels aren't settled, since at a charge of −3 the whole cell rearranged. Started from the same rearrangement, the perfect supercell gains nothing that matters in PBEsol, so the rearrangement is the defect's own, and reaches too far for this cell.", "The study goes on without counting those runs of the defect, so none of the numbers below is settled. That leaves no calculated state at a charge of −3, though one there may be stable. It may lie far lower, so any formation energy below may be far too high, and any charge beyond those that were calculated is a guess. As the Fermi level rises through the gap, the defect's charge goes from +1 to −1. (+1/−1) lies 4.77 eV above the valence-band top and 1.47 eV below the conduction-band bottom. It takes more than one electron at once (negative U), and there the charge 0 lies 0.19 eV higher.", "At a charge of −1, one H atom nearby moves 1.8 Å, into the empty site, and then has 1 H at 0.78 Å. At a charge of +1, one H atom nearby moves 1.9 Å, into the empty site, and then has 1 H at 0.77 Å, while 2 other H atoms move 1.1 to 1.8 Å, and 4 atoms have between them formed 2 H–H bonds of 0.76 Å.", "Formation energy, not settled: −0.11 eV with the Fermi level in mid-gap (−3.23 eV at the valence-band top and 0.08 eV at the conduction-band bottom), with a chemical potential, counted from the element at 0 K, of −0.49 eV for Ga, in equilibrium with solid KGaH₂ (structure by analogy) and solid KH from the Materials Project. By these energies the crystal can't form from H₂ at 1000 K and 1 bar (−0.71 eV for H), so the growth that needs the least of that gas is taken, whether or not it is the best. Under the conditions that favour it least, it costs 0.42 eV more. Where the energy is below zero, the defect would form until it had moved the Fermi level.", "At a charge of −1 the defect can capture a hole from the valence-band top, which frees 4.58 eV. Its luminescence isn't settled, since its levels aren't, so these numbers are only for information. The atoms then rearrange, by 12.8 amu^½ Å in mass-weighted distance, and give 2.65 eV to phonons, so the emission peaks at 1.93 eV. Of that relaxation, 0.38 eV is the correction for the cell's size, mostly for the ions' polarisation beyond it. The motion and its forces are only those within the cell. An atom moves by 1.5 Å or more, so that distance is too long if a like site lies nearer. By the forces that set off that motion, the phonons' mean energy is 37 meV, and so the Huang–Rhys factor is 72. That makes the band 0.73 eV wide at half its height in the cold, and 0.94 eV at 300 K. The two states' parabolas cross 0.35 eV up, which is the classical barrier to capture without light. Any error in HSE06's gap passes into these energies. This capture is at the level (0/−1), 4.58 eV above the valence-band top and 1.66 eV below the conduction-band bottom. That isn't among the levels above, since the state at a charge of 0 misses being stable by 0.19 eV where it comes nearest. In that state, with one unpaired electron, one H atom nearby moves 2.2 Å, into the empty site, and then has 1 H at 0.76 Å, while one other H atom moves 2.0 Å, and 4 atoms have between them formed 2 H–H bonds of 0.76 Å.", "At a charge of +1 and −3 at least one starting structure didn't settle, or rearranged the whole cell, and is left out. At a charge of −1 or above, the vacancy's holes can bond the anions around it in many ways. So further starting structures brought those anions together, or moved one towards the empty site. The most promising new structures, if any, were also relaxed in r²SCAN, and count where it finds them clearly lower. A still lower one isn't ruled out.", "These further numbers aren't settled. A state at a charge of −3 isn't counted, since the whole cell rearranged. If it is counted, then by r²SCAN's own states, at +1, 0, −1 and −3, (−1/−3) lies 0.43 eV below the conduction-band bottom.", "The remaining notes are on the crystal's structure and ground state.", "An estimate puts this formula's other structure higher. It rests on a stored DFT result in ABINIT's r²SCAN, shifted by a fit to the scale of our DFT code's r²SCAN. Only the shift depends on a structure that a learned potential relaxed."], "on_the_method": {"known_error": "This sort of defect wasn't checked systematically, but donors' levels deeper than 0.1 eV were 0.4 eV from measured ones on average, and anion vacancies' 0.6 eV; formation energies were 0.5 eV off for Schottky and Frenkel pairs, nearly all in halides, and a like calculation of neutral oxygen vacancies was 0.8 eV off."}}, "run_times": {"this_property": ["Our DFT code, r²SCAN single point (24 atoms, 36 k-points): 10 s on 4 vCPUs (AMD EPYC).", "Our DFT code, HSE06 single point with band energies (24 atoms, 16 k-points, bands at 5 k-points): 77 s on 16 vCPUs (AMD EPYC).", "Our DFT code, r²SCAN single point with band energies (24 atoms, 64 k-points, bands at 4 k-points): 13 s on 4 vCPUs (AMD EPYC).", "Our DFT code, r²SCAN DFPT Γ-point phonons, permittivity and Born charges with their ground state (24 atoms, 36 k-points, further k-points of its own for the field's response): 31 s on 16 vCPUs (AMD EPYC).", "pydefect, finite-size charge corrections, 34 runs: 2 to 4 s each on 4 vCPUs, summing to 83 s.", "Its runs, timed or not, include those on the perfect crystal, and any on an element, but not those behind its hull of competing phases."]}}